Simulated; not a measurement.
{"formula": "Mg3Ni5O8", "space_group": "R-3m", "property": "effective masses", "method": {"name": "r²SCAN+U without spin–orbit coupling or phonons, as the bare bands' conductivity masses, averaged over each edge's carriers at 300 K", "program": "The DFT code and BoltzTraP2 26.3.1", "known_error": "We have no test on magnets, whose masses depend strongly on the functional and the U."}, "notes": ["A carrier's mass is the harmonic mean over directions.", "The distance to the next band is the least at one k-point, among the states within 0.1 eV of the edge.", "A density-of-states mass is that of one band with both spins which would hold as many carriers.", "The moments are held in their order, which a real crystal may have lost at 300 K. Another order, even of nearly the same energy, can halve or double a heavy mass.", "These masses can depend strongly on the U, and with the same U two codes differed by a quarter in one of our tests. Real carriers in such a crystal may hop as small polarons, which are left out.", "Coordinates of k are in the reciprocal axes of the conventional cell.", "The remaining notes are on the crystal's structure and ground state.", "In our tests on oxides of divalent Mn or Ni, the gap in r²SCAN with a U was mostly too narrow, by up to 1.8 eV.", "r²SCAN+U can choose the wrong magnetic order, or give one to a crystal that really has none."], "values": {"electron_mass_mₑ": 1.7, "electron_masses_by_direction_mₑ": {"in the ab plane": 1.7, "along c": 1.5}, "electron_density_of_states_mass_mₑ": 2.8, "effective_density_of_conduction_states_at_300_K_per_cm3": 1.2e+20, "conduction_bottom_at": "zone-boundary point k = (0, 0.5, 1)", "distance_to_the_next_conduction_band_of_its_spin_eV": 0.17, "distance_to_the_conduction_bottom_of_the_other_spin_eV": 0.02, "hole_mass_mₑ": 1.9, "hole_masses_by_direction_mₑ": {"in the ab plane": 2.1, "along c": 1.5}, "hole_density_of_states_mass_mₑ": 1.4, "effective_density_of_valence_states_at_300_K_per_cm3": 4.1e+19, "valence_top_at": "Γ", "distance_to_the_next_valence_band_of_its_spin_eV": 0.0, "distance_to_the_valence_top_of_the_other_spin_eV": 0.3}, "structure": {"cell": {"a": 5.945, "c": 14.472}, "sites": [["Mg", "9d", 0.5, 0, 0.5], ["Ni", "3a", 0, 0, 0], ["Ni", "3b", 0, 0, 0.5], ["Ni", "9e", 0.5, 0, 0], ["O", "6c", 0, 0, 0.2488], ["O", "18h", 0.1662, 0.8338, 0.0838]], "relaxed_in": "r²SCAN+U (U = 2.4 eV on Ni)", "starting_structure": "a calculated one from the Alexandria database"}, "ground_state": {"method": "r²SCAN+U", "program": "dft", "energy_above_hull_meV_per_atom": 9, "magnetic_order": "ferrimagnetic"}, "run_times": {"this_property": ["r²SCAN+U single point with band energies, 6 runs (16 atoms, 7×7×7 k-mesh, spin-polarised): from 11 s (bands at 46 k-points) to 31 s (bands at 320 k-points) on 16 vCPUs (AMD EPYC), summing to 2.1 min.", "BoltzTraP2, band interpolation and Boltzmann transport (16 atoms, 14 bands, 581 irreducible k-points): 38 s on 4 vCPUs (AMD EPYC).", "Together these used 36 vCPU-minutes."]}}